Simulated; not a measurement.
{"formula": "EuIrIn4", "space_group": "Pmma", "property": "Mössbauer parameters", "of": {"nucleus": "151Eu"}, "method": {"name": "r²SCAN", "program": "dft", "known_error": "In our tests its isomer shifts missed 26 measured ones by 1.3 mm/s on average, of a range of 14."}, "notes": ["The parameters are for atoms at rest. Velocities are for the γ ray of 21.54 keV. The coupling is eQVzz, for the ground level's tabulated quadrupole moment Q of +903 mb (Stone, IAEA, INDC(NDS)-0833, 2021).", "The isomer shift is against EuF₃, from the density at the nucleus by a straight line that is fitted to the measured shifts of 26 sites. It spreads the shifts of Eu(II) about half as widely again as they are measured. For Eu(III) it has held only in oxides and a fluoride. Beside Cl and Br, r²SCAN left that ion partly divalent, and its shift 4 mm/s too low. We haven't compared this nucleus's calculated couplings with measured ones.", "Spin–orbit coupling is left out, which can move the gradients at and beside Eu, Ir and In. In our tests it moved some heavy elements' by next to nothing, and Bi's in Bi₂Se₃ by over half.", "The gradients are those of the magnetic state, whose order, uneven filling of the orbitals or slight distortion can give a site a gradient or an asymmetry that the structure's symmetry forbids.", "In a metal, Eu that is really trivalent or of intermediate valence can come out too nearly divalent, with a shift that is several mm/s too low.", "Where the asymmetry is near 1, the signs and Vzz's axis say little.", "The remaining notes are on the crystal's structure and ground state.", "r²SCAN puts Eu's filled 4f levels too high, which narrows the gap of a compound of divalent Eu or closes it, and its volume can be 5% too small.", "r²SCAN can choose the wrong magnetic order in a metal."], "caution": "The crystal's structure or ground state is in some doubt; see the notes after the results.", "structure": {"cell": {"a": 8.597, "b": 4.346, "c": 7.564}, "sites": [["Eu", "2e", 0.25, 0, 0.3928], ["Ir", "2e", 0.25, 0, 0.8039], ["In", "2a", 0, 0, 0], ["In", "2f", 0.25, 0.5, 0.0616], ["In", "4j", 0.0652, 0.5, 0.687]], "relaxed_in": "r²SCAN", "starting_structure": "a calculated one from the Open Quantum Materials Database"}, "values": {"sites": {"Eu": {"isomer_shift_mm_per_s": -9.7, "quadrupole_coupling_mm_per_s": -12.25, "Vzz_1e21_V_per_m2": -9.74, "asymmetry": 0.89, "Vzz_axis": "along c (towards a neighbouring Ir)"}}}, "ground_state": {"method": "r²SCAN", "program": "dft", "energy_above_hull_meV_per_atom": 5, "magnetic_order": "antiferromagnetic", "kind_of_order_is_decided_in_this_method": false}, "notes_on_the_results": {"notes": ["No hyperfine field is given, since in our tests at Eu and Gd its contact part was 3 to 8 times the whole measured field.", "The remaining notes are on the crystal's structure and ground state.", "The magnetic order is undecided, since the lowest states are too close to rank with confidence.", "Spin–orbit coupling takes the ground state's density of states at the Fermi level from 0.41 to 0.56 per eV per atom."]}, "run_times": {"this_property": ["r²SCAN single point with electric field gradients, 2 runs (24 atoms, spin-polarised): 71 s (180 k-points) and 96 s (330 k-points) on 16 vCPUs (AMD EPYC)."]}}